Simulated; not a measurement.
{"property": "adsorption energy", "adsorbate": "RuCp2", "adsorbate_name": "bis(cyclopentadienyl)ruthenium", "adsorbate_formula": "C10H10Ru", "surface": "a free monolayer of MoSe₂", "series": ["Adsorption of RuCp2 on layered materials, changing the material"], "definition": "The energy of the slab with one adsorbate, less those of the relaxed clean slab and the free adsorbate, so that a negative one means binding. It has no zero-point, thermal or spin–orbit term.", "method": "Plane-wave PAW DFT, with a dipole correction and Gaussian smearing of 0.01 eV, extrapolated to none. r²SCAN+rVV10 relaxed the slabs at a cutoff of 570 eV with a shifted 2×2 mesh. rev-vdW-DF2, RPBE-D3, HSE06-D3 and ωB97M-V are self-consistent single points on those structures, at 510 eV (570 for ωB97M-V). D3 is the dftd3 library's, with zero damping for RPBE and Becke–Johnson damping for HSE06. The free adsorbate is in a box, at Γ, relaxed from a conformer that the learned potential OrbMol chose. The DFT code's cutoffs are the middle of a smooth edge, and its single points have its search for lower electronic states. The slab's runs have no spin, and that with the adsorbate was tested for a magnetic state.", "slab": "The sheet has the bulk crystal's lattice, and one atom is held so that it can't drift. Its cell has 32 Se and 16 Mo, and one adsorbate on one side, which is 0.66 per nm².", "search": "The learned potential PET-MAD with D3 and another learned potential proposed poses from 240 starts and 48 further moves. DFT took a few steps in 14 trials, and went on to relax 4. The search was for the whole molecule, and didn't look for its reactions, whose products may lie much lower. A further search with PET-MAD, from 80 more starts, let the molecule's ligands slip on its metal, and DFT's trials include its best whole poses. Starts were put in contact, so a barrier may lie between the gas and a structure here.", "known_errors": "Against 9 measured energies of hydrocarbons, N₂ and CO on graphite or graphene, r²SCAN+rVV10 passed our check. It missed them by 0.01 eV on average (3% of their mean), and changes between like cases by 0.02 eV (7%). The other methods' errors in the energies were 6% in rev-vdW-DF2 and 6% in RPBE-D3. None of those adsorbates had Ru, so this case counts as unchecked. In 76 adsorptions of molecules on silicon and, less often, its oxide and nitride, mostly weak ones, the mean differences from our values corrected to CCSD(T) were 8% (0.05 eV) for r²SCAN+rVV10, 10% for rev-vdW-DF2, 12% for ωB97M-V, 15% for RPBE-D3 and 17% for HSE06-D3. In 70 random cases, two searches that were at least as thorough as this one differed by over 0.05 eV in five (by up to 1.2 eV, or about 50%), and in a sixth only one of them found a minimum with the molecule whole. So a lower structure is missed in a few per cent or more. In 25 cases, 1.3 to 2 times the area moved the energy by 0.02 eV on average (1%), and 0.19 at most. In 27 cases on nine crystalline faces, a slab half as thick again moved it by 0.01 eV on average (1%) and 0.08 at most, but on rutile TiO₂(110) the thickness moved it by up to 0.3 eV (12%).", "adsorption_energy_eV": {"r²SCAN+rVV10": -0.47, "rev-vdW-DF2": -0.43, "RPBE-D3": -0.57, "HSE06-D3": -0.73, "ωB97M-V": -0.58}, "agreement": "The 5 functionals agree on the sign. They span 0.30 eV, or 64% of r²SCAN+rVV10's value.", "in_r²SCAN+rVV10": {"geometry": {"about": "A bond here is a distance within 0.4 Å of the sum of two covalent radii, or 0.3 Å with H.", "binding": "No atom of it is within bonding distance of the surface, and it has no ordinary hydrogen bond.", "pair_that_comes_nearest_to_a_bond_ang": {"adsorbate H to surface Se": 2.93}, "height_of_its_lowest_C_over_the_outermost_Se_ang": 3.38, "largest_move_in_the_slab_but_for_H_ang": {"Se": 0.01}, "shortest_distance_to_its_periodic_images_ang": 7.7}, "parts_of_the_energy_eV": {"straining_the_slab": 0.0, "straining_the_adsorbate": 0.0, "joining_the_two_in_those_shapes": -0.47}, "rVV10's_term_within_the_whole_eV": -0.39, "bader_charges_e": {"net_on_the_adsorbate's_atoms": -0.01}, "dipole_of_the_free_adsorbate_debye": 0.0, "shift_of_the_vacuum_level_on_adsorption_eV": -0.12, "structure": {"about": "In Å, from the slab's nearest atom, with z along the outward normal.", "cell_ang": [[13.222, 0.0, 0.0], [-6.611, 11.45, 0.0], [0.0, 0.0, 24.0]], "adsorbate": ["Ru -1.66 -2.82 4.38", "C 0.16 -2.14 3.38", "C 0.16 -3.57 3.44", "C 0.15 -3.96 4.81", "C 0.14 -2.78 5.61", "C 0.15 -1.65 4.73", "H 0.18 -1.54 2.49", "H 0.18 -4.24 2.59", "H 0.15 -4.98 5.18", "H 0.13 -2.74 6.69", "H 0.15 -0.61 5.02", "C -3.47 -3.58 3.44", "C -3.47 -2.15 3.38", "C -3.46 -1.66 4.73", "C -3.45 -2.78 5.61", "C -3.46 -3.97 4.81", "H -3.49 -4.24 2.59", "H -3.49 -1.54 2.49", "H -3.46 -0.62 5.02", "H -3.45 -2.74 6.68", "H -3.46 -4.98 5.18"], "nearest_atoms_of_the_slab": ["Se 0.00 0.00 0.00", "Se -3.30 0.00 0.00", "Se -3.31 -5.73 0.00", "Se 0.00 -5.73 0.00", "Se -4.96 -2.87 0.00", "Se 1.66 -2.87 0.00", "Se -1.65 -2.87 0.01", "Mo 0.00 -1.91 -1.65", "Mo -3.30 -1.91 -1.65", "Se -6.61 -0.01 0.00"]}}, "orbital_levels_from_the_vacuum_eV": {"about": "A thin slab's edges differ from a thick crystal's, and may be those of either face. An empty level within 1.2 eV of the vacuum is left out.", "r²SCAN+rVV10": {"clean_slab_over_the_whole_zone": {"highest_filled": -5.58, "lowest_empty": -4.02}, "free_adsorbate": {"highest_filled": -4.82}, "with_the_adsorbate_on_the_mesh": {"highest_filled": -4.79, "lowest_empty": -3.85, "shares_of_those_on_the_adsorbate": [0.99, 0.0]}}, "HSE06": {"clean_slab_over_the_whole_zone": {"highest_filled": -5.73, "lowest_empty": -3.82}, "free_adsorbate": {"highest_filled": -5.63}, "with_the_adsorbate_on_the_mesh": {"highest_filled": -5.56, "lowest_empty": -3.68, "shares_of_those_on_the_adsorbate": [0.98, 0.0]}}}, "runs_below": "They are those on the slab with its adsorbate, and any that ran out of memory. The references' had like inputs, and are left out with their warnings. The first steps were stopped after six on purpose, which the DFT code can call a failure.", "run_times": ["relaxations with a learned potential, and not DFT (69 atoms): 13 s on one shared H100.", "search for poses with the learned potential PET-MAD-S 1.6.0 and D3, 2 runs (69 atoms): 588 to 674 s each on 16 vCPUs (Intel Xeon).", "r²SCAN+rVV10 first steps from several poses in the DFT code, 4 runs (69 atoms): 369 to 1,489 s each on 8 vCPUs (AMD EPYC, Intel Xeon).", "r²SCAN+rVV10 relaxation, 4 runs (69 atoms): 97 to 133 s each on 8 vCPUs (Intel Xeon).", "r²SCAN+rVV10 single point, 2 runs (69 atoms): 400 to 482 s each on 16 vCPUs (AMD EPYC).", "rev-vdW-DF2 and RPBE single points (69 atoms): 153 s on 8 vCPUs (Intel Xeon).", "run in the DFT code that needed more memory, 2 runs: 543 to 2,114 s each on 8 vCPUs (AMD EPYC, Intel Xeon).", "HSE06 single point (69 atoms): 998 s on 16 vCPUs (Intel Xeon).", "ωB97M-V single point (69 atoms): 4,119 s on 16 vCPUs (AMD EPYC)."]}